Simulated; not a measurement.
{"formula": "Rh2IrSn4", "space_group": "C2/m", "property": "electric field gradients and quadrupole couplings", "method": {"name": "r²SCAN", "program": "dft", "known_error": "These runs use's own PAW data, which differ from the ground state's."}, "notes": ["The gradients are for atoms at rest. Vzz is the tensor's principal value of largest size. A coupling is the size of eQVzz/h, for the isotope's tabulated quadrupole moment Q (Stone, IAEA, INDC(NDS)-0833, 2021). A site's number counts its element's sites in the structure's order.", "Spin–orbit coupling is left out, which can move the gradients at and beside Ir and Sn. In our tests it moved some heavy elements' by next to nothing, and Bi's in Bi₂Se₃ by over half."], "caution": "Some of these results are doubtful; see the notes after them.", "values": {"sites": {"Rh": {"Vzz_1e21_V_per_m2": -3.4, "asymmetry": 0.88}, "Ir": {"Vzz_1e21_V_per_m2": 12.1, "asymmetry": 0.22, "Vzz_axis": "along b", "isotope": "191Ir", "quadrupole_coupling_size_MHz": 239, "highest_NQR_line_MHz": 120}, "Sn1": {"Vzz_1e21_V_per_m2": -21.6, "asymmetry": 0.67}, "Sn2": {"Vzz_1e21_V_per_m2": 28.3, "asymmetry": 0.36}}}, "structure": {"cell": {"a": 13.053, "b": 3.894, "c": 6.302, "beta": 113.06}, "sites": [["Rh", "4i", 0.2451, 0, 0.3024], ["Ir", "2a", 0, 0, 0], ["Sn", "4i", 0.1555, 0, 0.8281], ["Sn", "4i", 0.403, 0, 0.7069]], "relaxed_in": "r²SCAN", "starting_structure": "a calculated one from the Alexandria database"}, "ground_state": {"method": "r²SCAN", "program": "dft", "energy_above_hull_meV_per_atom": 48, "magnetic_order": "none"}, "notes_on_the_results": {"notes": ["By Löwdin's projections in the DFT code, Ir's d orbitals hold 8.22 electrons, and dxy + dx²−y² − (dxz + dyz)/2 − dz² is −0.13, with z along the axis of Vzz. These counts move charge from anions to cations, so they compare only between sites with like neighbours, and to about 0.03 electron. A positive imbalance makes Vzz more positive, but uneven p orbitals, which aren't counted, often outweigh it.", "The gradient at Ir is less sure than the known error says.", "At Rh, Sn1 and Sn2, a coarser mesh of k-points may change the gradient by up to a quarter, or by 0.04 × 10²¹ V/m² where it is small.", "Where the asymmetry is near 1, Vzz's sign and axis say little."]}, "run_times": {"this_property": ["r²SCAN single point with electric field gradients (7 atoms, 3,000 k-points): 34 s on 16 vCPUs (Intel Xeon).", "r²SCAN single point with electric field gradients on a coarser k-mesh as a check (7 atoms, 1,280 k-points): 2.6 min on 4 vCPUs (Intel Xeon).", "r²SCAN single point (7 atoms, 640 k-points): 14 s on 16 vCPUs (AMD EPYC).", "Together these used 23 vCPU-minutes."]}}